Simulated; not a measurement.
{"material": "Al3Ti", "structure_type": "D022", "space_group": "I4/mmm (139)", "method": "Plane-wave PAW DFT, on a perfect, fully ordered crystal. r²SCAN, PBEsol and RPBE each relaxed it at 0 K within its space group, and searched its primitive cell for a lower electronic or magnetic state. Each keeps its own lattice. The main method is r²SCAN, whose lattice and moments any further method takes, with no such search. Spin–orbit coupling is left out unless it's named. The linearised Boltzmann equation was solved with harmonic phonons and their couplings from density-functional perturbation theory. It leaves out thermal expansion, anharmonicity, defects, and scattering by other electrons or by spins. A mean resistivity is that of the mean conductivity. A mean free path is the Fermi surface's ρλ over the resistivity, unless it's weighted by the current.", "lab_check": "This method missed its lab check. At room temperature the main method differed from the measured phonon-limited resistivities of 10 compounds by a factor of 1.6 on average (7 too low). Studies of one compound can differ by 70%. It differed from 16 less certain values, most of which include defects' resistance, by a factor of 1.9 on average (15 too low).", "conventional_cell_by_method": {"r²SCAN": {"a_A": 3.8247, "c_A": 8.5614}, "PBEsol": {"a_A": 3.8157, "c_A": 8.5505}, "RPBE": {"a_A": 3.8746, "c_A": 8.6757}}, "primitive_cell_in_r²SCAN": {"vectors_A": [[-1.9123, 1.9123, 4.2807], [1.9123, -1.9123, 4.2807], [1.9123, 1.9123, -4.2807]], "fractional_sites": [["Ti", 0.0, 0.0, 0.0], ["Al", 0.5, 0.5, 0.0], ["Al", 0.75, 0.25, 0.5], ["Al", 0.25, 0.75, 0.5]]}, "by_method": {"r²SCAN": {"resistivity_uohm_cm": {"295 K": {"along a": 9.16, "along c": 9.94, "mean": 9.41}, "373 K": {"along a": 12.3, "along c": 13.4, "mean": 12.6}, "673 K": {"along a": 24.0, "along c": 25.9, "mean": 24.6}}, "at_295_K": {"mean_free_path_nm": {"along a": 15.2, "along c": 15.1}, "current_weighted_mean_free_path_nm": {"along a": 16.5, "along c": 15.6}}, "on_the_0_K_Fermi_surface": {"electron_phonon_coupling": 0.171, "transport_coupling": {"along a": 0.189, "along c": 0.168}, "log_mean_phonon_meV": 30.8, "squared_plasma_energy_eV2": {"along a": 20.7, "along c": 17.1}}}, "PBEsol": {"resistivity_uohm_cm": {"295 K": {"along a": 9.51, "along c": 10.2, "mean": 9.74}, "373 K": {"along a": 12.7, "along c": 13.7, "mean": 13.0}, "673 K": {"along a": 24.8, "along c": 26.5, "mean": 25.4}}, "at_295_K": {"mean_free_path_nm": {"along a": 14.7, "along c": 14.7}, "current_weighted_mean_free_path_nm": {"along a": 15.9, "along c": 15.2}}, "on_the_0_K_Fermi_surface": {"electron_phonon_coupling": 0.162, "transport_coupling": {"along a": 0.18, "along c": 0.16}, "log_mean_phonon_meV": 30.0, "squared_plasma_energy_eV2": {"along a": 19.2, "along c": 15.9}}}, "RPBE": {"resistivity_uohm_cm": {"295 K": {"along a": 10.5, "along c": 11.3, "mean": 10.8}, "373 K": {"along a": 14.0, "along c": 15.1, "mean": 14.3}, "673 K": {"along a": 27.2, "along c": 29.1, "mean": 27.8}}, "at_295_K": {"mean_free_path_nm": {"along a": 13.7, "along c": 13.6}, "current_weighted_mean_free_path_nm": {"along a": 14.7, "along c": 14.0}}, "on_the_0_K_Fermi_surface": {"electron_phonon_coupling": 0.17, "transport_coupling": {"along a": 0.188, "along c": 0.168}, "log_mean_phonon_meV": 28.7, "squared_plasma_energy_eV2": {"along a": 18.4, "along c": 15.3}}}}, "mean_resistivity_at_295_K": {"range_across_methods_as_percent_of_their_mean": 14.0, "over_copper's_in_the_same_functional": {"r²SCAN": 5.67, "PBEsol": 6.01, "RPBE": 5.77}}, "convergence_in_r²SCAN_at_295_K": {"meshes": {"electrons": [20, 20, 20], "phonons": [4, 4, 4], "scattering": [16, 16, 16]}, "compared_with": "only a scattering mesh of half the divisions", "largest_change_of_the_resistivity_along_an_axis_percent": -0.2}, "run_times": ["r²SCAN relaxation of the crystal, with a search for lower electronic states, in the DFT code (4 atoms): 178 s on 16 vCPUs (AMD EPYC).", "PBEsol relaxation of the crystal, with a search for lower electronic states, in the DFT code (4 atoms): 126 s on 32 vCPUs (AMD EPYC).", "RPBE relaxation of the crystal, with a search for lower electronic states, in the DFT code (4 atoms): 107 s on 32 vCPUs (AMD EPYC).", "r²SCAN phonons and phonon-limited resistivity, in the DFT code, 2 runs (4 atoms): 437 to 478 s each on 32 vCPUs (AMD EPYC).", "PBEsol phonons and phonon-limited resistivity, in the DFT code, 2 runs (4 atoms): 266 to 363 s each on 32 vCPUs (AMD EPYC).", "RPBE phonons and phonon-limited resistivity, in the DFT code, 2 runs (4 atoms): 336 to 377 s each on 32 vCPUs (AMD EPYC)."]}